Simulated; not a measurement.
{"formula": "TaSb3S8", "space_group": "R-3m", "property": "one free layer's structure and bands, and the energy to peel it off the crystal", "method": {"name": "r²SCAN+rVV10", "program": "dft", "known_error": "In our tests its exfoliation energies lay within the wide scatter of measurements for three crystals and 35% under the one measurement for a fourth, and of gapless layers only graphene has been compared, whose work function it put 0.3 eV too low."}, "notes": ["The layer's values leave out spin–orbit coupling.", "The shortest contact between the crystal's layers is S–S.", "The layer was relaxed with about 14 Å of vacuum between its images, keeping its symmetry, and wasn't tested for distortions or unstable vibrations. Its cell is converged to about 0.3% by its stress, with any steps made between relaxations in fixed cells.", "The space group and the ground state are the bulk crystal's, as are the sizes of the errors in the later notes, though their warnings about the method hold for the layer too."], "caution": "Some of these results are doubtful; see the notes after them.", "values": {"exfoliation_energy_meV_per_Å2": 16.4, "exfoliation_energy_meV_per_atom": 65, "exfoliation_energy_from_a_better_stacking_meV_per_Å2": 17.2, "layer_band_gap_eV": 0.0, "layer_states_at_fermi_level_per_eV_per_atom": 0.34, "layer_work_function_eV": 5.73, "layer_magnetic_order": "none", "layer_thickness_between_outermost_nuclei_Å": 3.09, "layer_strain_when_freed_percent": 0.0, "layer_spacing_in_the_crystal_Å": 5.93, "shortest_contact_between_layers_Å": 3.58}, "structure": {"free_layer": {"layer_group_in_its_standard_setting": "p-3m1", "cell": {"a": 7.429, "b": 7.429, "gamma": 120.0}, "columns": ["element", "x", "y", "height_Å"], "atoms": [["Ta", 0.0, 0.0, 0.0], ["Sb", 0.0, 0.5, 0.0], ["Sb", 0.5, 0.0, 0.0], ["Sb", 0.5, 0.5, 0.0], ["S", 0.3333, 0.6667, -1.543], ["S", 0.3122, 0.1561, -1.416], ["S", 0.8439, 0.1561, -1.416], ["S", 0.8439, 0.6878, -1.416], ["S", 0.1561, 0.3122, 1.416], ["S", 0.1561, 0.8439, 1.416], ["S", 0.6878, 0.8439, 1.416], ["S", 0.6667, 0.3333, 1.543]], "relaxed_in": "r²SCAN+rVV10"}, "bulk_crystal": {"cell": {"a": 7.429, "c": 17.785}, "sites": [["Ta", "3a", 0, 0, 0], ["Sb", "9e", 0.5, 0, 0], ["S", "6c", 0, 0, 0.2465], ["S", "18h", 0.1561, 0.8439, 0.0798]], "relaxed_in": "r²SCAN+rVV10", "starting_structure": "a calculated one from the Alexandria database"}}, "ground_state": {"method": "r²SCAN+rVV10", "program": "dft", "energy_above_hull_meV_per_atom": 50, "magnetic_order": "none"}, "notes_on_the_results": {"notes": ["By an estimate from runs of rigid layers, the crystal would gain 0.8 meV/Å² by sliding its layers to another stacking."]}, "run_times": {"this_property": ["r²SCAN+rVV10 single point, 10 runs (12 atoms): from 11 s to 41 s (both of those: 704 k-points) on 16 vCPUs (AMD EPYC), summing to 3.9 min.", "r²SCAN+rVV10 single point, 2 runs (12 atoms, 64 k-points, cell with vacuum): 22 to 23 s each on 4 vCPUs (AMD EPYC).", "r²SCAN+rVV10 relaxation in a fixed cell, 2 runs (12 atoms, 64 k-points, cell with vacuum, 4 steps): 10 to 12 s each on 16 vCPUs (AMD EPYC).", "r²SCAN+rVV10 single point with band energies (12 atoms, 64 k-points, bands at 51 k-points, cell with vacuum): 15 s on 16 vCPUs (AMD EPYC).", "Together these used 75 vCPU-minutes."]}}